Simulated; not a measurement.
{"formula": "BeTe", "space_group": "R-3m", "property": "orbital make-up of the electronic states", "method": {"name": "r²SCAN+rVV10, with Löwdin's projections of the states", "program": "our DFT code", "known_error": "In our tests on 61 crystals, our DFT code and VASP agreed within 0.05 eV on a centre and 1 point on a share nine times in ten, but another choice of orbitals often changes a share by 10 to 60% of itself, and typically moves a centre by 0.1 eV, or by 0.3 for an early metal's d and 0.7 for a metal's p."}, "notes": ["Our DFT code projects the states on free atoms' orbitals, made orthogonal by Löwdin's method, and our own script averages over energy, so counts and shares are approximate.", "A shell's centre is the mean energy of the middle 80% of its filled states, over all its element's atoms, and its marks are the means around their 10% and 90% points. Its count includes its share of the bonds, so a formally empty shell has one too.", "Energies are from the valence-band top, and states are counted down to −17 eV. A shell may have gaps between its marks, so its centre is a mean and needn't be a level. Weight in a distant band can pull a mark far out, and the centre too.", "The shares of the highest filled and the lowest empty state are means over any states that are degenerate with them. Those within 0.3 eV can differ, since a flatter band nearby can outweigh that state.", "These states are calculated without spin–orbit coupling, which would split Te 5p.", "The remaining notes are on the crystal's structure and ground state.", "The gap in r²SCAN+rVV10 is typically 20 to 30% too narrow, by our tests.", "With spin–orbit coupling a gap in r²SCAN+rVV10 is usually too narrow, so it needn't be nearer the real one than the gap without."], "caution": "Some of these results are doubtful; see the notes after them.", "values": {"filled_shells": {"Te 5s": {"electrons_per_atom": 1.5, "centre_eV": -11.05, "lower_mark_eV": -12.2, "upper_mark_eV": -5.7}, "Te 5p": {"electrons_per_atom": 4.1, "centre_eV": -2.86, "lower_mark_eV": -5.1, "upper_mark_eV": -1.0}}, "shares_within_0.3_eV_of_the_valence_band_top_percent": {"Te 5p": 90, "the rest": 10}, "shares_within_0.3_eV_of_the_conduction_band_bottom_percent": {"Te 5s": 13, "Te 5p": 6, "the rest": 80}, "shares_of_the_highest_filled_state_percent": {"Te 5p": 91, "the rest": 9}, "shares_of_the_lowest_empty_state_percent": {"Te 5s": 14, "Te 5p": 8, "the rest": 78}}, "structure": {"cell": {"a": 3.953, "c": 20.874}, "sites": [["Be", "6c", 0, 0, 0.1279], ["Te", "6c", 0, 0, 0.2485]], "relaxed_in": "r²SCAN+rVV10", "starting_structure": "a calculated one from the Alexandria database"}, "ground_state": {"method": "r²SCAN+rVV10", "program": "our DFT code", "energy_above_hull_meV_per_atom": 109, "magnetic_order": "none"}, "notes_on_the_results": {"notes": ["The rest of the states lies in shells that aren't named, such as most elements' outer s, or in no orbital, as between the atoms. At the conduction-band bottom it is so large that the named shells are a poor description.", "The remaining notes are on the crystal's structure and ground state.", "The crystal lies 109 meV per atom above another structure of this formula, one from the Materials Project in space group F-43m."]}, "run_times": {"this_property": ["Our DFT code, r²SCAN+rVV10 single point with density of states (4 atoms, 8×8×8 k-mesh, 16×16×16 k-mesh for the density of states): 8 s on 16 vCPUs (AMD EPYC)."]}}